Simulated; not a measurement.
{"formula": "Zr5Si2Te2", "space_group": "Cmce", "property": "orbital make-up of the electronic states", "method": {"name": "r²SCAN, with Löwdin's projections of the states", "program": "our DFT code", "known_error": "In our tests on 61 crystals, our DFT code and VASP agreed within 0.05 eV on a centre and 1 point on a share nine times in ten, but another choice of orbitals often changes a share by 10 to 60% of itself, and typically moves a centre by 0.1 eV, or by 0.3 for an early metal's d and 0.7 for a metal's p."}, "notes": ["Our DFT code projects the states on free atoms' orbitals, made orthogonal by Löwdin's method, and our own script averages over energy, so counts and shares are approximate.", "A shell's centre is the mean energy of the middle 80% of its filled states, over all its element's atoms, and its marks are the means around their 10% and 90% points. Its count includes its share of the bonds, so a formally empty shell has one too.", "Energies are from the Fermi level, and states are counted down to −17 eV. A shell may have gaps between its marks, so its centre is a mean and needn't be a level. Weight in a distant band can pull a mark far out, and the centre too.", "Densities of states are of both spins, and are converged to about 5%, except beside narrow peaks and in dips. Those at the Fermi level are averaged over about 0.1 eV, so beside a steep edge they take in its tail.", "The rest of the states lies in shells that aren't named, such as most elements' outer s, or in no orbital, as between the atoms. Most metals' empty p shells aren't projected on, so their neighbours' counts and shares take in part of that weight.", "These states are calculated without spin–orbit coupling, which would split Te 5p."], "values": {"filled_shells": {"Zr 4d": {"electrons_per_atom": 3.3, "centre_eV": -2.23, "lower_mark_eV": -6.2, "upper_mark_eV": -0.4}, "Si 3p": {"electrons_per_atom": 2.9, "centre_eV": -3.33, "lower_mark_eV": -5.8, "upper_mark_eV": -2.0}, "Te 5s": {"electrons_per_atom": 1.6, "centre_eV": -12.73, "lower_mark_eV": -13.2, "upper_mark_eV": -10.9}, "Te 5p": {"electrons_per_atom": 4.3, "centre_eV": -4.5, "lower_mark_eV": -5.9, "upper_mark_eV": -2.7}}, "states_at_the_fermi_level_per_eV_per_atom": 0.32, "mean_states_per_eV_per_atom_in_ranges_from_the_fermi_level": {"−1.5 to 0 eV": 0.63, "−0.3 to 0 eV": 0.54, "0 to 0.3 eV": 0.48, "0 to 1.5 eV": 0.59}, "shares_at_the_fermi_level_percent": {"Zr 4d": 83, "Te 5p": 5, "Si 3p": 4, "Te 5s": 1, "the rest": 8}, "states_at_the_fermi_level_per_eV_per_atom_of_its_element": {"Zr 4d": 0.48, "Si 3p": 0.062, "Te 5s": 0.007, "Te 5p": 0.072}}, "structure": {"cell": {"a": 14.67, "b": 7.191, "c": 7.164}, "sites": [["Zr", "4a", 0, 0, 0], ["Zr", "16g", 0.1198, 0.1689, 0.3284], ["Si", "8f", 0, 0.1236, 0.6228], ["Te", "8d", 0.2067, 0, 0]], "relaxed_in": "r²SCAN", "starting_structure": "a calculated one from the Alexandria database"}, "ground_state": {"method": "r²SCAN", "program": "our DFT code", "energy_above_hull_meV_per_atom": 0, "magnetic_order": "none"}, "notes_on_the_results": {"notes": ["Within 1.5 eV of the Fermi level the density of states, per eV and atom and averaged over about 0.1 eV, is highest (0.88) at −1.00 eV. It stays above half of that from −1.33 to −0.12 eV. Within 1.5 eV of the Fermi level it is lowest (0.32) at the Fermi level."]}, "run_times": {"this_property": ["Our DFT code, r²SCAN single point with density of states (18 atoms, 180 k-points, 900-point k-mesh for the density of states): 53 s on 16 vCPUs (AMD EPYC)."]}}